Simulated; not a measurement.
{"formula": "Na4CeSc3Se8", "space_group": "R-3m", "property": "electric field gradients and quadrupole couplings", "method": {"name": "r²SCAN", "program": "dft", "known_error": "In our tests on 74 crystals, none a known magnet or with a U, 83 quadrupole couplings lay typically 10% from the measured ones, but small ones can be far off, and in four salts with nearly degenerate d orbitals Fe's Mössbauer splittings were mostly 1.6 to 3 times too large."}, "notes": ["The gradients are for atoms at rest. Vzz is the tensor's principal value of largest size. A coupling is the size of eQVzz/h, for the isotope's tabulated quadrupole moment Q (Stone, IAEA, INDC(NDS)-0833, 2021). A site's number counts its element's sites in the structure's order.", "Spin–orbit coupling is left out, which can move the gradients at and beside Ce. In our tests it moved some heavy elements' by next to nothing, and Bi's in Bi₂Se₃ by over half.", "The gradients are those of the magnetic state, whose order, uneven filling of the orbitals or slight distortion can give a site a gradient or an asymmetry that the structure's symmetry forbids. Where it makes a site's atoms differ, the largest is given. An NQR line leaves out the hyperfine field of that order, which would split it.", "The remaining notes are on the crystal's structure and ground state.", "r²SCAN leaves the 4f electron of trivalent Ce at the Fermi level, which can make an insulator a metal. A partly filled 4f shell has several states in r²SCAN, and a calculation can end in one that is up to 0.1 eV per atom above the lowest.", "Beside the open 4f shell of trivalent Ce, Eu or Yb, the gap in r²SCAN usually opens at the 4f levels, and was 4 to 8 times too narrow in our tests on five oxides.", "r²SCAN can choose the wrong magnetic order, or give one to a crystal that really has none."], "caution": "Some of these results are doubtful; see the notes after them.", "structure": {"cell": {"a": 8.064, "c": 20.686}, "sites": [["Na", "3a", 0, 0, 0], ["Na", "9e", 0.5, 0, 0], ["Ce", "3b", 0, 0, 0.5], ["Sc", "9d", 0.5, 0, 0.5], ["Se", "6c", 0, 0, 0.2392], ["Se", "18h", 0.1573, 0.8427, 0.0914]], "relaxed_in": "r²SCAN", "starting_structure": "a calculated one from the Alexandria database"}, "values": {"sites": {"Na1": {"Vzz_1e21_V_per_m2": -0.29, "asymmetry": 0.0, "Vzz_axis": "along c", "isotope": "23Na", "quadrupole_coupling_size_MHz": 0.731, "highest_NQR_line_MHz": 0.365}, "Na2": {"Vzz_1e21_V_per_m2": -0.176, "asymmetry": 0.22, "Vzz_axis": "at 35° to its shortest bond (to Se)", "isotope": "23Na", "quadrupole_coupling_size_MHz": 0.443, "highest_NQR_line_MHz": 0.223}, "Ce": {"Vzz_1e21_V_per_m2": null}, "Sc": {"Vzz_1e21_V_per_m2": 0.54, "asymmetry": 0.97, "isotope": "45Sc", "quadrupole_coupling_size_MHz": 2.9, "highest_NQR_line_MHz": 0.558}, "Se1": {"Vzz_1e21_V_per_m2": -1.74, "asymmetry": 0.0}, "Se2": {"Vzz_1e21_V_per_m2": -7.04, "asymmetry": 0.21}}}, "ground_state": {"method": "r²SCAN", "program": "dft", "energy_above_hull_meV_per_atom": 25, "magnetic_order": "ferromagnetic", "kind_of_order_is_decided_in_this_method": false}, "notes_on_the_results": {"notes": ["In 10²¹ V/m², Vzz comes out as +3.05 (asymmetry 0.00) at Ce. That isn't given as a value, since the f shell may be partly filled, and this calculation can't be relied on for which of its orbitals are filled.", "Where the asymmetry is near 1, Vzz's sign and axis say little.", "The remaining notes are on the crystal's structure and ground state.", "The magnetic order is undecided, since the lowest states are too close to rank with confidence. The spins lie 8.1 Å or more apart and hardly couple, so they would be paramagnetic at all but the lowest temperatures."]}, "run_times": {"this_property": ["r²SCAN single point with electric field gradients (16 atoms, 128 k-points, spin-polarised): 39 s on 16 vCPUs (Intel Xeon)."]}}